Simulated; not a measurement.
{"step": "Al(CH3)2Cl* → Al(CH3)Cl* + CH3*", "covered_by": "CH3*, 10 in the cell, or 6.8 a nm²", "face": "θ-CuAl₂(001)", "about": "Part of a network of reactions for the thermal atomic layer deposition of CuAl2 on itself. The slab was cut from the crystal at rev-vdW-DF2's lattice (a = 6.044, c = 4.870 Å), and is 7.1 Å thick, with its lowest 55% of atoms held and Al outermost. In rev-vdW-DF2 it had the lowest surface energy of 29 endings of 9 low-index faces that aren't polar, each in its smallest cell, at chemical potentials midway between those of the film's equilibria with its two neighbouring solids. In rev-vdW-DF2's tests of this slab with Cl, CO and an adatom, a finer k-mesh than the energies' moved an energy of adsorption by up to 0.07 eV (5.8%), a wider cell (where the site was the same) by 0.02 eV (1.8%), and more held layers by 0.10 eV (8.0%), where the percentages are of those energies' mean size. The film is taken to be this form of the crystal, though it may grow in another, or be amorphous.", "method": "Plane-wave PAW DFT in our DFT code. rev-vdW-DF2 made the structures and vibrations, from starts that learned potentials proposed, and r²SCAN+rVV10, optB88-vdW and RPBE are single points on those structures. optB88-vdW is close kin to rev-vdW-DF2, so their agreement shows little. RPBE has no dispersion, so it binds large fragments too weakly, to the slab and to each other. A star marks what is adsorbed. Energies are electronic, with no zero-point energy unless they say so. PET-MAD ran with D3 dispersion. The slab is Al64Cu24, with its lowest 48 atoms held, in a cell of 1.46 nm² by 25 Å, with a dipole correction. Its k-mesh is 3×3 for structures and 3×3 for energies, which are extrapolated from a Gaussian smearing of 0.2 eV. Each energy had a search for lower electronic states. rev-vdW-DF2's also tested for a magnet, and the other methods have spin only where it found one. In a bond or a structure the slab's atoms are marked (s) and the layer's (l), and z is from the slab's highest atom under the layer alone. Atoms count as bonded within 1.22 times the sum of their covalent radii plus 0.1 Å, and hollows of different stacking aren't told apart. Wavenumbers are with the slab held still, so by the reduced mass the stretch of a bond to one of its atoms is too low, by up to about half where that atom is much the lighter. The layer is held still too, so the stretch of a heavy atom's bond to one of its light atoms can be several times too low. The layer's copies are spectators, and whatever the equation names is added to them. Every structure has that same count, which stay whole on the slab but are arranged anew, and its energy is taken against the layer alone, as its own search arranged it, which needn't be the lowest way. What is added can squeeze the spectators into the rest of a small cell, which can cost more than on a wide face at this coverage. Only a metal atom that is added, bare or in a complex, may bond to spectators, and not if one of its ligands is their like. Any other bond to one counts as another species, and so as another step. Whether such a layer would form, or last at a process's temperature, isn't tested here. Each reactant and product is at its lowest found, in a cell of its own with the whole layer. But Al(CH3)2Cl* was sought by landing the free molecule, so a lower form may lie behind a barrier. A path may pass through such a form, and the values still count from the given one.", "the_layer_alone_in_rev-vdW-DF2": {"copies_by_their_bonds": {"C to 1 Al": 10}, "it_rebuilds_the_face": "It moves atoms of the slab by up to about 0.9 Å."}, "search": "The learned potential PET-MAD began 18 scans and 40 guesses with the bonds half made, tried tops in 80 further arrangements of the spectators, and refined the lowest. DFT tried 3 of its lowest paths, and a lower one may exist. Moves between sites, of the spectators too, are taken to be faster than the step.", "known_errors": ["Against 15 barriers of small molecules on Ru, Rh, Ir and NiAl, derived from measurements (three are those of functionals that match molecular beams, one of them RPBE), the mean absolute error was 0.41 eV (46% of the mean size) in rev-vdW-DF2, 0.50 (55%) in r²SCAN+rVV10, 0.35 (39%) in optB88-vdW and 0.16 (18%) in RPBE. On average rev-vdW-DF2 put the 7 from the gas 0.56 eV (77%) too low, the 5 splittings on the surface 0.29 eV (31%) too low and the 3 recombinations 0.28 eV (22%) too high. In rev-vdW-DF2, 29 differences between them of over 0.2 eV (0.87 on average) were 58% off, and 86% had the right sign. So rev-vdW-DF2 missed our pass mark (0.2 eV and 25%, with differences under 50% off and 85% right in sign). RPBE met it. Trends between faces are barely tested. No measured case had a halogen, a precursor or a large ligand, or was on Mo or a silicide.", "In all 26 whole reactions that were checked against tabulated enthalpies (of metal halides, carbonyls and RuO₄), all four methods put the way from the gaseous precursor to the film too far uphill, by a mean 1.6 to 1.9 eV a molecule (47% to 57% of the mean size). Their spread doesn't show this error, and how it's shared among the steps is unknown.", "That check is of clean faces. Among spectators only two values were checked, water's binding among O on Ru and CO's barrier to burning among O on Rh (with 0.44 of a layer, against the measured 0.5), and the mean absolute error was 0.18 eV (20% of the mean size) in rev-vdW-DF2, 0.33 (37%) in r²SCAN+rVV10, 0.18 (21%) in optB88-vdW and 0.27 (30%) in RPBE. These are too few for a pass.", "A lower arrangement may exist. A fragment that is no step's reactant has seldom had such a start.", "Of 161 random states and tops on covered faces, a search twice as long from another seed found one lower by over 0.1 eV for 29 (18%), by 1.12 eV at most, and only a higher one for 25. It found one for 1 of the 2 that had none.", "In 14 random cases with no spin in the narrower cells, VASP's r²SCAN+rVV10 gave the saddles' heights over their two ends within 0.008 eV of this program's on average (1.0% of their mean size), and 0.04 eV at worst."], "outcome": "The top is a saddle that was converged on DFT's forces, with a negative curvature along its mode. DFT relaxations from its two sides gave the structures before and after it. Those could stop at 0.05 eV/Å, so either may be a shelf and no true minimum.", "top_above_the_reactants_eV": {"covered": {"rev-vdW-DF2": 1.22, "r²SCAN+rVV10": 0.95, "optB88-vdW": 1.43, "RPBE": 2.56, "range": "1.61 eV, 105% of their mean size (0.48 eV without RPBE)"}, "clean": {"rev-vdW-DF2": 0.34, "r²SCAN+rVV10": 0.31, "optB88-vdW": 0.4, "RPBE": 0.44}}, "top_above_the_free_molecule_eV": {"covered": {"rev-vdW-DF2": 0.67, "r²SCAN+rVV10": 0.33, "optB88-vdW": 0.74, "RPBE": 2.71, "range": "2.38 eV, 214% of their mean size (0.41 eV without RPBE)", "signs": "agree"}, "clean": {"rev-vdW-DF2": -0.98, "r²SCAN+rVV10": -1.14, "optB88-vdW": -0.99, "RPBE": -0.13}}, "rise_of_the_top_from_the_clean_face_eV": {"rev-vdW-DF2": 1.66, "r²SCAN+rVV10": 1.47, "optB88-vdW": 1.73, "RPBE": 2.84, "range": "1.37 eV, 71% of their mean size (0.26 eV without RPBE)", "signs": "agree"}, "entrance": {"about": "A rough estimate of what it costs to get through the layer. PET-MAD pressed the molecule through the layer onto the slab and lifted it off in several ways, and DFT relaxed only the highest point of the lowest one or two, with the height of its centre held and springs that keep its bonds from stretching far, which can raise it. A point whose layer then moved by over 0.8 Å is passed over, so the easiest way in may be lower. It lay 2.8 Å from the slab. That is no saddle, it includes any rearranging of the layer, and the factor has no entropy. The layer moved by up to 0.8 Å in that relaxation, so a point further in may lie higher.", "above_the_free_molecule_eV": {"rev-vdW-DF2": 0.18, "r²SCAN+rVV10": 0.18, "optB88-vdW": 0.07, "RPBE": 1.61, "range": "1.54 eV, 302% of their mean size (0.11 eV without RPBE)", "signs": "agree"}, "°C": [200, 300, 400], "log10_Boltzmann_factor": {"rev-vdW-DF2": [-2.0, -1.6, -1.4], "r²SCAN+rVV10": [-1.9, -1.6, -1.4], "optB88-vdW": [-0.8, -0.7, -0.6], "RPBE": [-17.2, -14.2, -12.1], "range": [16.4, 13.5, 11.5], "range_without_RPBE": [1.2, 0.9, 0.8]}}, "rates": {"about": "By transition-state theory, at kT/h over the highest in free energy of the top and the two sides, with no tunnelling, diffusion or count of equivalent paths. Where two fragments meet, a constant is per site, and is to be multiplied by both coverages. The adsorbate's atoms vibrate harmonically on a rigid slab, with imaginary modes and those under 50 cm⁻¹ raised to that, which understates the entropy of what is loosely bound. They leave out the layer's own vibrations and the entropy of its arrangements. The products apart have no energy here, so no rise to them is counted.", "°C": [200, 300, 400], "forward": {"rev-vdW-DF2_zero_point_change_to_the_top_eV": 0.04, "rev-vdW-DF2_prefactor_over_the_top_at_300_°C_per_s": "1.8e+10", "log10_rate_constant_per_s": {"rev-vdW-DF2": [-3.1, -0.8, 0.8], "r²SCAN+rVV10": [-0.2, 1.6, 2.8], "optB88-vdW": [-5.3, -2.6, -0.7], "RPBE": [-17.3, -12.5, -9.2], "range": [17.1, 14.1, 12.0], "range_without_RPBE": [5.1, 4.2, 3.5]}}, "from_the_gas": {"about": "Of an ideal gas that is trapped at every collision, and then either leaves or takes this step, on 15 sites a nm². It assumes a free way to where the path begins, which may be a ready hole in the layer, so the real chance may be orders of magnitude lower, as by the entrance's factor.", "collisions_per_site_and_s_at_10_Pa": [8400.0, 7600.0, 7000.0], "log10_chance_per_collision_if_the_way_in_is_free": {"rev-vdW-DF2": [-14.9, -13.5, -12.4], "r²SCAN+rVV10": [-11.3, -10.5, -9.9], "optB88-vdW": [-15.6, -14.0, -12.9], "RPBE": [-36.7, -31.4, -27.7], "range": [25.4, 20.9, 17.8], "range_without_RPBE": [4.3, 3.5, 3.0]}}}, "in_rev-vdW-DF2": {"apart": {"Al(CH3)2Cl*": "it lies clear of the slab", "CH3*": "C to 1 Al"}, "along_the_path": {"before": {"eV_against_the_top_on_the_structures_mesh": -0.07, "parting_Al1–C6_Å": 2.15, "bonded": "Al to 3 Al and 1 Cu; C to 1 Al; Cl to 1 Al"}, "top": {"eV_against_the_top_on_the_structures_mesh": 0.0, "parting_Al1–C6_Å": 2.64, "bonded": "Al to 4 Al and 1 Cu; C to 1 Al; Cl to 1 Al"}, "after": {"eV_against_the_top_on_the_structures_mesh": -0.02, "parting_Al1–C6_Å": 3.09, "bonded": "Al to 3 Al and 1 Cu; C to 1 Al; Cl to 1 Al"}}, "at_the_top": {"bonds_to_the_slab_Å": {"Al1–Cu(s)": [2.56], "Al1–Al(s)": [2.8, 2.8, 2.81, 3.13], "C6–Al(s)": [2.04], "Cl10–Al(s)": [2.45]}, "own_bonds_Å": {"Al1–C2": 1.97, "Al1–Cl10": 2.27}, "bader_charge_e": -0.54, "bader_charges_e": {"Al1": 1.7, "C2": -0.69, "C6": -0.79, "Cl10": -0.85}, "work_function_eV": {"the_layer_alone": 4.59, "with_it": 4.56}, "wavenumbers_cm-1": "65i 100 103 126 142 154 179 208 262 300 348 374 423 569 607 642 649 661 1162 1167 1387 1394 1403 1415 2937 2942 3014 3040 3043 3128", "to_the_nearest_spectators_Å": ["H7–H(l) 2.04", "H4–H(l) 2.07", "H4–H(l) 2.26"], "structure_Å": "Al1 0.00 0.00 1.08; C2 0.88 0.67 2.72; H3 1.70 -0.01 2.99; H4 1.29 1.68 2.63; H5 0.14 0.65 3.53; C6 -2.34 1.02 1.76; H7 -1.59 1.54 2.36; H8 -3.26 1.63 1.86; H9 -2.55 0.05 2.22; Cl10 -0.98 -1.89 1.86; Cu(s) -0.38 -0.24 -1.43; Al(s) 0.41 2.12 -0.71; Al(s) 1.89 -1.04 -0.70; Al(s) -2.18 1.12 -0.26; Al(s) -1.12 -2.45 -0.52; H(l) -0.79 3.41 2.30; H(l) 1.25 3.73 2.38; H(l) 3.54 1.64 2.46"}}, "notes": ["Al(CH3)2Cl* is bound differently on the clean face (Al to 2 Al; Cl to 1 Al), so the two faces' values are of unlike states.", "In RPBE the reactant lies above the free molecule at this structure, so barriers and rates from that state mean little there."], "doubts": ["Some of these results are doubtful; see the notes after them."], "notes_on_the_results": {"doubts": ["Al(CH3)2Cl*, with the layer, moves an atom of the slab by about 0.89 Å, so it doesn't simply lie on the face as that was cut.", "CH3*, with the layer, moves an atom of the slab by about 0.9 Å, so it doesn't simply lie on the face as that was cut.", "The top, with the layer, moves an atom of the slab by about 0.77 Å, so it doesn't simply lie on the face as that was cut."]}, "run_times": ["a search for a fragment's layers with the learned potential PET-MAD (168 atoms): 4,429 s on 16 vCPUs (AMD EPYC).", "anneals by molecular dynamics, and relaxations with a learned potential, and not DFT (128 atoms): 102 s on one shared H100.", "relaxations with a learned potential, and not DFT (128 atoms): 1 s on one shared H100.", "rev-vdW-DF2 relaxation of a slab in our DFT code, 5 runs (128 atoms): 74 to 254 s each on 16 vCPUs (AMD EPYC).", "rev-vdW-DF2 single point on a slab in our DFT code, with a search for lower electronic states, 4 runs (128 to 138 atoms): 90 to 632 s each on 16 vCPUs (AMD EPYC, Intel Xeon).", "a search for a fragment's poses with the learned potential PET-MAD (98 atoms): 1,244 s on 16 vCPUs (AMD EPYC).", "a search for a step's saddles with the learned potential PET-MAD, 2 runs (98 to 138 atoms): 958 to 3,922 s each on 16 vCPUs (AMD EPYC, Intel Xeon).", "a search for a fragment's poses among spectators with the learned potential PET-MAD (138 atoms): 1,157 s on 16 vCPUs (AMD EPYC).", "rev-vdW-DF2 search for a saddle and its ends in our DFT code, with the learned potential PET-MAD choosing the steps (138 atoms): 3,406 s on 16 vCPUs (Intel Xeon).", "r²SCAN+rVV10 single point on a slab in our DFT code, with a search for lower electronic states, 2 runs (128 to 138 atoms): 261 to 405 s each on 16 vCPUs (Intel Xeon).", "optB88-vdW single point on a slab in our DFT code, with a search for lower electronic states, 2 runs (128 to 138 atoms): 42 to 44 s each on 16 vCPUs (AMD EPYC, Intel Xeon).", "RPBE single point on a slab in our DFT code, with a search for lower electronic states, 2 runs (128 to 138 atoms): 44 to 181 s each on 16 vCPUs (AMD EPYC, Intel Xeon).", "rev-vdW-DF2 force constants of an adsorbate by finite differences in our DFT code, 2 runs (138 atoms): 803 to 1,212 s each on 16 vCPUs (AMD EPYC)."]}